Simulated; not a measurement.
{"formula": "SrGaAs", "space_group": "Pnma", "property": "orbital make-up of the electronic states", "method": {"name": "r²SCAN+rVV10, with Löwdin's projections of the states", "program": "our DFT code", "known_error": "In our tests on 61 crystals, our DFT code and VASP agreed within 0.05 eV on a centre and 1 point on a share nine times in ten, but another choice of orbitals often changes a share by 10 to 60% of itself, and typically moves a centre by 0.1 eV, or by 0.3 for an early metal's d and 0.7 for a metal's p."}, "notes": ["Our DFT code projects the states on free atoms' orbitals, made orthogonal by Löwdin's method, and our own script averages over energy, so counts and shares are approximate.", "A shell's centre is the mean energy of the middle 80% of its filled states, over all its element's atoms, and its marks are the means around their 10% and 90% points. Its count includes its share of the bonds, so a formally empty shell has one too.", "Energies are from the Fermi level, and states are counted down to −17 eV. A shell may have gaps between its marks, so its centre is a mean and needn't be a level. Weight in a distant band can pull a mark far out, and the centre too.", "Densities of states are of both spins, and are converged to about 5%, except beside narrow peaks and in dips. Those at the Fermi level are averaged over about 0.1 eV, so beside a steep edge they take in its tail.", "The rest of the states lies in shells that aren't named, such as most elements' outer s, or in no orbital, as between the atoms. Most metals' empty p shells aren't projected on, so their neighbours' counts and shares take in part of that weight.", "The empty d shell of Sr is projected on for the shares, and not for the counts.", "The d shell of Sr is wide enough to take in part of the neighbours' states, so its weight at the Fermi level can be too high."], "caution": "The crystal's structure or ground state is in some doubt; see the notes after the results.", "values": {"filled_shells": {"Ga 4s": {"electrons_per_atom": 1.2, "centre_eV": -6.98, "lower_mark_eV": -10.8, "upper_mark_eV": -2.8}, "Ga 4p": {"electrons_per_atom": 2.1, "centre_eV": null, "lower_mark_eV": null, "upper_mark_eV": -1.5}, "As 4s": {"electrons_per_atom": 1.6, "centre_eV": -11.01, "lower_mark_eV": -11.7, "upper_mark_eV": -7.4}, "As 4p": {"electrons_per_atom": 4.3, "centre_eV": -2.69, "lower_mark_eV": -5.2, "upper_mark_eV": -1.5}}, "states_at_the_fermi_level_per_eV_per_atom": 0.048, "mean_states_per_eV_per_atom_in_ranges_from_the_fermi_level": {"−1.5 to 0 eV": 0.17, "−0.3 to 0 eV": 0.081, "0 to 0.3 eV": 0.075, "0 to 1.5 eV": 0.38}, "shares_at_the_fermi_level_percent": {"Ga 4p": 35, "As 4p": 24, "Ga 4s": 17, "Sr 4d": 15, "As 4s": 3, "the rest": 6}, "states_at_the_fermi_level_per_eV_per_atom_of_its_element": {"Sr 4d": 0.021, "Ga 4s": 0.025, "Ga 4p": 0.05, "As 4s": 0.004, "As 4p": 0.035}}, "structure": {"cell": {"a": 7.474, "b": 4.648, "c": 8.845}, "sites": [["Sr", "4c", 0.1279, 0.25, 0.1651], ["Ga", "4c", 0.4917, 0.25, 0.9299], ["As", "4c", 0.1611, 0.25, 0.8203]], "relaxed_in": "r²SCAN+rVV10", "starting_structure": "a calculated one from the Alexandria database"}, "ground_state": {"method": "r²SCAN+rVV10", "program": "our DFT code", "energy_above_hull_meV_per_atom": 19, "magnetic_order": "none"}, "notes_on_the_results": {"notes": ["Part of Ga 4p lies far down, among the s bands, which pull its lower mark down to −9.9 eV, and can pull its centre too, which comes out at −4.04 eV, so neither is given as a value.", "Within 1.5 eV of the Fermi level the density of states, per eV and atom and averaged over about 0.1 eV, is highest (0.60) at +0.75 eV. Within 1.5 eV of the Fermi level it is lowest (0.035) at +0.05 eV.", "The remaining notes are on the crystal's structure and ground state.", "The ground state's bands, in r²SCAN+rVV10, touch or overlap only slightly, and that functional can close a real gap."]}, "run_times": {"this_property": ["Our DFT code, r²SCAN+rVV10 single point with density of states, 2 runs (12 atoms, 160 k-points, 1,008-point k-mesh for the density of states): 44 to 49 s each on 16 vCPUs (AMD EPYC).", "Of these, the runs added for the analysis of the shells (methods run: r²SCAN+rVV10) used 13 vCPU-minutes.", "Of these, the runs added for the analysis of the Fermi level (methods run: r²SCAN+rVV10) used 12 vCPU-minutes.", "A calculation may also rest on runs that weren't added for it."]}}